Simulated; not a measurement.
{"formula": "Fe2Rh9Ir", "space_group": "P4/mmm", "property": "Mössbauer parameters", "of": {"nucleus": "193Ir"}, "method": {"name": "r²SCAN", "program": "dft", "known_error": "These runs use the DFT code's usual PAW data, as the ground state did."}, "notes": ["The hyperfine field rests on the calculated magnetic order, leaves out its orbital and dipolar parts, which can be as large, and isn't given as a value. It has hardly been tested at this nucleus, and may be several times off.", "Spin–orbit coupling is left out, which can move the gradients at and beside Ir. In our tests it moved some heavy elements' by next to nothing, and Bi's in Bi₂Se₃ by over half.", "The gradients are those of the magnetic state, whose order, uneven filling of the orbitals or slight distortion can give a site a gradient or an asymmetry that the structure's symmetry forbids.", "The remaining notes are on the crystal's structure and ground state.", "r²SCAN puts the magnetic metals Cr, Fe and Co too low in energy beside many of their compounds, so one that has been made can seem unstable, most of all where that element is among its competing phases.", "r²SCAN can give a metal moments that are too large, or that the real one lacks, and can choose the wrong order."], "structure": {"cell": {"a": 3.791, "c": 11.36}, "sites": [["Fe", "2g", 0, 0, 0.338], ["Rh", "1c", 0.5, 0.5, 0], ["Rh", "2e", 0, 0.5, 0.5], ["Rh", "2h", 0.5, 0.5, 0.3339], ["Rh", "4i", 0, 0.5, 0.1671], ["Ir", "1a", 0, 0, 0]], "relaxed_in": "r²SCAN", "starting_structure": "a calculated one from the Alexandria database"}, "values": {"sites": {"Ir": {"isomer_shift_mm_per_s": 0.73, "quadrupole_splitting_mm_per_s": -0.44, "Vzz_1e21_V_per_m2": -2.85, "asymmetry": 0, "Vzz_axis": "along c", "contact_hyperfine_field_T": null}}}, "ground_state": {"method": "r²SCAN", "program": "dft", "energy_above_hull_meV_per_atom": 25, "magnetic_order": "antiferromagnetic"}, "notes_on_the_results": {"notes": ["The parameters are for atoms at rest. Velocities are for the γ ray of 73 keV. The splitting has the sign of eQVzz, for the ground level's tabulated quadrupole moment Q of +751 mb (Stone, IAEA, INDC(NDS)-0833, 2021).", "At Ir, a coarser mesh of k-points changes the quadrupole splitting by 0.03 mm/s.", "At Ir the calculation gives a contact hyperfine field of zero.", "By Löwdin's projections in the DFT code, Ir's d orbitals hold 7.82 electrons, and dxy + dx²−y² − (dxz + dyz)/2 − dz² is −0.02, with z along the axis of Vzz. These counts move charge from anions to cations, so they compare only between sites with like neighbours, and to about 0.03 electron. A positive imbalance makes Vzz more positive, but uneven p orbitals, which aren't counted, often outweigh it.", "The isomer shift is against Ir metal, from the density at the nucleus by a straight line that is fitted to the measured shifts of 7 sites. So few sites make the known error itself unsure, and five of them are complex ions, which we calculated in salts of our own choice."]}, "run_times": {"this_property": ["r²SCAN single point with electric field gradients (12 atoms, 1,152 k-points, spin-polarised): 80 s on 16 vCPUs (Intel Xeon).", "r²SCAN single point with electric field gradients on a coarser k-mesh as a check (12 atoms, 486 k-points, spin-polarised): 1.7 min on 4 vCPUs (Intel Xeon).", "r²SCAN single point (12 atoms, 486 k-points, spin-polarised): 80 s on 16 vCPUs (Intel Xeon).", "Together these used 50 vCPU-minutes."]}}